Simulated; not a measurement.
{"formula": "Y3Zn4Sn4", "space_group": "Immm", "property": "optical response and colour of a metal", "method": {"name": "r²SCAN", "program": "dft", "known_error": "In our tests on 21 metals, its reflectance near 633 nm missed the measured one by 4 percentage points in the median, but by 19 to 28 in copper, TiN and AuAl₂, and in an earlier test by 38 in VN."}, "notes": ["The spectrum is that of independent particles, without local fields or spin–orbit coupling. The free electrons' damping isn't calculated, but taken as 0.1 eV. The transitions between bands are smeared by 0.1 eV, and their lifetimes, which would smooth peaks and dips, are left out.", "A reflectance is a flat surface's at normal incidence, and the colour is that of its mirror reflection in daylight. They and ε are means over polarisations. The film is free-standing and has that mean ε, and the sunlight is AM1.5G. The sphere is far smaller than the wavelength, and a value for a range is a mean over photon energy. The dip is the lowest clear local minimum from 390 to 750 nm, and its place is only rough.", "The lowest plasmon is taken as the first energy at which ε₁ rises through zero with an ε₂ under 2, or under 5 if that zero is sharp. The strongest peak of energy loss can lie far higher. Over 8 eV ε₁ often grazes zero, so the plasmon can be many eV wide, and another zero could have counted. Its energy hasn't been tested against measurement.", "The remaining notes are on the crystal's structure and ground state.", "r²SCAN puts grey tin, the reference for Sn, about 0.1 eV per atom too far below white tin, the metal (against the real difference in Mehl et al., arXiv:2010.07168). So a metal's formation energy can be about 0.1 eV too high for each Sn atom, as our fit to measured intermetallics also finds, with a wide scatter. That changes its energy above the hull only where elemental Sn is a competing phase."], "structure": {"cell": {"a": 4.189, "b": 4.435, "c": 26.9}, "sites": [["Y", "2a", 0, 0, 0], ["Y", "4j", 0.5, 0, 0.3571], ["Zn", "4i", 0, 0, 0.2528], ["Zn", "4j", 0.5, 0, 0.0953], ["Sn", "4i", 0, 0, 0.4489], ["Sn", "4j", 0.5, 0, 0.1897]], "relaxed_in": "r²SCAN", "starting_structure": "a guess, made by putting other elements into a known structure and scaling its cell"}, "values": {"unscreened_plasma_energy_of_free_electrons_eV": 3.52, "least_unscreened_plasma_energy_over_polarisations_eV": 3.13, "polarisation_of_plasmon_and_onset": "along b", "lowest_plasmon_eV": 13.46, "interband_onset_eV": null, "reflectance_percent": {"450 nm": 52, "550 nm": 50, "633 nm": 53, "650 nm": 54}, "permittivity_at_633_nm": {"ε1": 2.6, "ε2": 22}, "dip_in_reflectance": {"wavelength_nm": 500, "reflectance_percent": 50}, "interband_ε2": {"0.5 eV": 28, "0.75 eV": 24, "1 eV": 31, "1.25 eV": 30, "1.5 eV": 28, "2 eV": 21, "3 eV": 18, "5 eV": 8.0}, "colour_CIELAB": {"L*": 77, "a*": 2, "b*": 0, "C*": 2}, "sunlight_absorbed_by_an_opaque_piece_percent": 45, "daylight_through_a_10_nm_film_percent": 22, "width_of_hyperbolic_range_eV": 0.0, "absorption_of_a_small_sphere_in_water_um2_per_um3": {"400 to 700 nm": 12, "700 to 1350 nm": 4.5}, "mean_interband_ε2_from_800_to_2500_nm": 28}, "ground_state": {"method": "r²SCAN", "program": "dft", "energy_above_hull_meV_per_atom": 134, "magnetic_order": "none"}, "notes_on_the_results": {"notes": ["The free electrons' plasma energy is 3.52 eV (3.1 along a, 3.7 along b and 3.7 along c). The plasmon is given for light polarised along b, where the crystal conducts best. That polarisation's ε₁ first rises through zero at 0.74 eV, but with an ε₂ of 28 that is too damped to count as a plasmon. The lowest zero that is sharp, or has little loss, is the plasmon at 13.46 eV.", "Up to 8 eV, the mean ε₂ of the transitions between bands has a local peak of 31 at 1.0 eV. For light polarised along b, the ε₂ of the transitions between bands is already over 1 at 0.3 eV, the lowest energy that is looked at, so no onset is given. A clear window, in which it stays under 1 just above the plasmon, is looked for only where the plasmon lies under 5 eV.", "At 633 nm, by axis, ε is −0.59 + 18i along a, 6.5 + 25i along b and 1.9 + 22i along c.", "The absorption of a small sphere of it in water has no strong, clear peak between 0.5 and 5 eV, but rises to 59 μm² per μm³ by 5 eV. The sphere's plasmon needs ε₁ near −3.5 and a small ε₂.", "From 1.54 eV to 2.15 eV, ε₁ is negative for one polarisation and positive for another, and that is the widest of several such stretches. But to count as hyperbolic it has to be larger in size than ε₂ in both, and no such range is 0.05 eV wide. Within that stretch it comes nearest at 1.72 eV, where ε is −2.7 + 22i along a, 9.1 + 22i along b and 1.9 + 27i along c."]}, "run_times": {"this_property": ["r²SCAN single point with independent-particle optics (11 atoms, 256 k-points, 128-point k-mesh for the optics, 155 bands, k·p interpolation between the k-points): 4.2 min on 4 vCPUs (Intel Xeon)."]}}